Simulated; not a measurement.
{"formula": "LaRhO3", "space_group": "Pnma", "property": "an insulator's quasiparticle gap, as photoemission measures it", "method": {"name": "G₀W₀, starting from the crystal as relaxed in r²SCAN", "program": "dft", "settings": {"start": "PBE"}, "as_run": ["G₀W₀ from PBE, by the DFT code, on the structure that r²SCAN relaxed in the DFT code, with the screening's full dependence on frequency and without spin–orbit coupling or phonons."], "by_quantity": ["band gap, least direct gap: G₀W₀ from PBE"], "in_general": "One step of many-body perturbation theory corrects a starting functional's band edges for screened exchange and correlation. Excitons, phonons and spin–orbit coupling, which usually lower absorption edges, are left out. Started from r²SCAN it averaged 0.1 eV above 24 simple solids' measured gaps, and started from HSE06 0.3, scattering by 0.2. From r²SCAN, shallow filled d levels left gaps too narrow, by 1.4 eV in CuCl and 0.5 in ZnO, probably partly because our basis is incomplete. The DFT code calculates the quasiparticle levels. Our own scripts extrapolate them in plane waves and k-points, interpolate the corrections onto the crystal's denser bands, and for heavy atoms may estimate spin–orbit coupling from its effect in r²SCAN.", "caveats": ["One step of GW depends on its start. From PBE it usually leaves gaps too narrow, most with shallow filled d levels, or where it more than doubles PBE's gap."]}, "notes": ["G₀W₀ from PBE, by the DFT code, on the structure that r²SCAN relaxed in the DFT code, with the screening's full dependence on frequency and without spin–orbit coupling or phonons."], "caution": "Some of these results are doubtful; see the notes after them.", "structure": {"cell": {"a": 5.751, "b": 7.904, "c": 5.516}, "sites": [["La", "4c", 0.0616, 0.25, 0.4843], ["Rh", "4a", 0, 0, 0], ["O", "4c", 0.4759, 0.25, 0.5966], ["O", "8d", 0.2004, 0.5493, 0.6951]], "relaxed_in": "r²SCAN", "starting_structure": "a measured one from the Crystallography Open Database"}, "values": {"band_gap_by_G₀W₀_from_PBE_in_eV": 1.21, "least_direct_gap_by_G₀W₀_from_PBE_in_eV": 1.22, "excess_of_the_least_direct_gap_over_the_band_gap_by_G₀W₀_from_PBE_in_eV": 0.02}, "notes_on_the_results": {"notes": ["Band gap by G₀W₀: 1.21 eV, indirect, from Γ to a point near k = (0, 0.3, 0). At their nearest, the two edges' k-points lie 0.24 Å⁻¹ apart. The least direct gap is 1.22 eV, at Γ. Here k is in the reciprocal axes of the conventional cell.", "In PBE, G₀W₀'s two edge states lie 0.56 eV apart. With bare exact exchange in place of PBE's exchange and correlation they would lie 8.6 eV apart, so screening takes back 7.4 eV. The quasiparticles' weights Z are 0.68 at the top and 0.68 at the bottom.", "Convergence: 64 k-points, with the screening and the empty bands cut off at 100 eV, give an unconverged 1.11 eV. Extrapolating the mesh, from 32 and 64 points, changes that by 0.00 eV. Extrapolating the basis, by runs with harder PAW files and cutoffs of up to 260 eV on a coarser mesh, and by a remainder that is fitted to higher cutoffs in small cells, changes it by +0.10 eV. An edge lies between the mesh's points, where the correction is interpolated. The numerical error is about ±0.06 eV, mostly from the basis.", "Spin–orbit coupling changes r²SCAN's gap by under 0.02 eV."], "on_the_method": {"caveats": ["An edge lies between the mesh's points, where the correction is interpolated. The numerical error is about ±0.06 eV, mostly from the basis."], "uncertainty_of_the_calculation": {"band gap": "0.06 eV"}}}, "run_times": {"this_calculation": ["G₀W₀@PBE quasiparticle energies with their ground state, 2 runs (20 atoms): 6.1 min (2 k-points, 2,479 bands, 260 eV screening cutoff) and 14 min (32 k-points, 661 bands, 100 eV screening cutoff) on 16 vCPUs (AMD EPYC).", "G₀W₀@PBE quasiparticle energies with their ground state (20 atoms, 64 k-points, 661 bands, 100 eV screening cutoff): 32 min on 60 vCPUs (AMD EPYC).", "G₀W₀@PBE quasiparticle energies with their ground state, 3 runs (20 atoms, 2 k-points): from 92 s (661 bands, 100 eV screening cutoff) to 8.8 min (1,299 bands, 165 eV screening cutoff) on 4 vCPUs (Intel Xeon), summing to 13 min.", "r²SCAN single point with band energies (20 atoms, 96 k-points, bands at 16 k-points): 14 s on 4 vCPUs (AMD EPYC).", "r²SCAN+SOC single point with band energies (20 atoms, 72 k-points, with a search for the band edges over many further k-points): 39 s on 16 vCPUs (AMD EPYC).", "Together these used 38 vCPU-hours."]}}